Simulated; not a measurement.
{"formula": "Cs4CoO4", "space_group": "I-42m", "property": "band gap", "method": {"name": "HSE06, without phonons or spin–orbit coupling", "program": "dft", "known_error": "In our tests on 44 magnetic insulators of 3d metals, HSE06 missed the measured gap, mostly an edge of absorption, by 0.7 eV on average, and was usually too wide."}, "notes": ["Whether the gap is direct is judged in the zone of the magnetic cell, which is twice as large as the crystal's primitive cell and folds its bands.", "Excitations within a partly filled d shell can absorb light far below this gap.", "The remaining notes are on the crystal's structure and ground state.", "r²SCAN+U+rVV10 can choose the wrong magnetic order, or give one to a crystal that really has none."], "values": {"band_gap_eV": 3.29, "gap_type": "indirect, but nearly direct", "least_direct_gap_eV": 3.31, "sizes_of_the_largest_moments_within_atomic_spheres_μB": {"Co": 3.04, "O": 0.39}}, "structure": {"cell": {"a": 6.928, "c": 10.921}, "sites": [["Cs", "4c", 0, 0.5, 0], ["Cs", "4e", 0, 0, 0.3092], ["Co", "2a", 0, 0, 0], ["O", "8i", 0.1494, 0.1494, 0.0978]], "relaxed_in": "r²SCAN+U+rVV10 (U = 2.3 eV on Co)", "starting_structure": "a calculated one from the Alexandria database"}, "ground_state": {"method": "r²SCAN+U+rVV10", "program": "dft", "energy_above_hull_meV_per_atom": 116, "band_gap_eV": 2.0, "magnetic_order": "antiferromagnetic"}, "notes_on_the_results": {"notes": ["The remaining notes are on the crystal's structure and ground state.", "The crystal lies 116 meV per atom above another structure of this formula, one built by analogy with a form of Cs₄FeO₄, in space group P2_1/c."]}, "run_times": {"this_property": ["HSE06 single point with band energies (18 atoms, 3×3×3 k-mesh, bands at 5 k-points, spin-polarised): 39 s on 16 vCPUs (AMD EPYC)."]}}